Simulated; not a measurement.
{"formula": "WS2", "space_group": "R3m", "property": "Pockels effect", "method": {"name": "r²SCAN perturbation theory for χ⁽²⁾, the Raman tensors and the Born charges, and r²SCAN+rVV10 finite displacements for the vibrations at Γ, in a clamped cell at 0 K and at low optical frequency", "program": "The DFT code, with our own scripts for combining those by Veithen, Gonze and Ghosez's formula", "known_error": "In our tests on three crystals whose gaps in r²SCAN are under 1.5 eV, CdSe's r was 0.9 times the measured one, GaAs's 1.4 times, and CuCl's had the wrong sign."}, "notes": ["r is in Voigt's notation, with x along a and z along c. Symmetry gives the entries that aren't listed, and all change sign in the inverted crystal.", "Each largest value is over all polarisations of the light and directions of the field. The field's sense, which isn't given, is the one that makes r positive, and its parts' signs follow that.", "A field E changes the refractive index n by −n³rE/2.", "The values leave out spin–orbit coupling.", "The remaining notes are on the crystal's structure and ground state.", "The gap in r²SCAN+rVV10 is typically 20 to 30% too narrow, by our tests.", "With spin–orbit coupling a gap in r²SCAN+rVV10 is usually too narrow, so it needn't be nearer the real one than the gap without."], "caution": "Some of these results are doubtful; see the notes after them.", "structure": {"cell": {"a": 3.172, "c": 18.713}, "sites": [["W", "3a", 0, 0, 0], ["S", "3a", 0, 0, 0.2499], ["S", "3a", 0, 0, 0.4168]], "relaxed_in": "r²SCAN+rVV10", "starting_structure": "a measured one from the Crystallography Open Database"}, "values": {"largest_r_pm_per_V": 1.12, "largest_n3r_pm_per_V": 28.5, "largest_n3r_over_the_permittivity_along_the_field_pm_per_V": 2.61, "of_the_largest_r": {"light_polarised": "along c", "field": "along c", "electrons_part_pm_per_V": 1.07, "ions_part_pm_per_V": 0.05, "clamped_permittivity_along_the_field": 5.5, "vibrations_that_give_most": [{"frequency_cm-1": 438, "part_pm_per_V": 0.03, "kinetic_energy": "74% on S and 26% on W"}, {"frequency_cm-1": 427, "part_pm_per_V": 0.02, "kinetic_energy": "100% on S"}]}, "of_the_largest_n3r": {"light_polarised": "at θ = 85° from z and φ = −30° from x", "field": "at θ = 84° from z and φ = −30° from x", "refractive_index": 3.636, "r_pm_per_V": 0.59, "electrons_part_pm_per_V": 0.54, "ions_part_pm_per_V": 0.05, "vibrations_that_give_most": [{"frequency_cm-1": 356, "part_pm_per_V": 0.05, "kinetic_energy": "74% on S and 26% on W"}]}, "r_pm_per_V": {"r33": 1.12, "r22": 0.57, "r51": 0.14, "r13": 0.06}, "electrons_parts_pm_per_V": {"r33": 1.07, "r22": 0.52, "r51": 0.14, "r13": 0.06}, "ions_parts_pm_per_V": {"r33": 0.05, "r22": 0.05, "r51": 0.0, "r13": 0.0}, "refractive_indices_for_light_polarised": {"across c": 3.652, "along c": 2.342}}, "measured": ["Measured on WS2 (P63/mmc): refractive index 3.75 (at 1550 nm, in the basal plane, spectroscopic ellipsometry).", "Measured on WS2 (layered, uniaxial, P63/mmc): refractive index 2.44 (at 1550 nm, along c, spectroscopic ellipsometry)."], "ground_state": {"method": "r²SCAN+rVV10", "program": "dft", "energy_above_hull_meV_per_atom": 0, "magnetic_order": "none"}, "notes_on_the_results": {"notes": ["The electrons' response keeps r²SCAN's own gap, which is about 1.3 eV on its k-mesh, though a mesh can miss the band edges. The cell is clamped, as above its acoustic resonances, so the part that a piezoelectric strain adds is left out.", "The ratio of n³r to the clamped permittivity along the field is largest for about the same light and field as r.", "The k-points, the basis and the real-space grids leave an error of up to about 8% of the largest entry of χ⁽²⁾ or of the Raman tensors. That is the program's own bound, whose part from the k-points was 2 to 25 times the true error in our tests."]}, "run_times": {"this_property": ["r²SCAN DFPT Raman tensors and χ⁽²⁾ with their ground state (3 atoms, 7×7×7 k-mesh, 12×12×12 k-mesh for the field's response in a reduced basis): 5.0 min on 16 vCPUs (Intel Xeon).", "r²SCAN+rVV10 finite-difference Γ-point phonons with their ground state (3 atoms, 338 k-points): 88 s on 4 vCPUs (AMD EPYC).", "r²SCAN DFPT permittivity and Born charges with their ground state (3 atoms, 338 k-points, 2,704-point k-mesh for the field's response in a reduced basis): 98 s on 16 vCPUs (AMD EPYC).", "Together these used 1.9 vCPU-hours."]}}